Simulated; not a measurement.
{"title": "an adsorbed Al atom taking Br from the terrace, and leaving as AlBr, on RuAl(110) with 1 Br on the cell's terrace", "sort": "a metal adatom's uptake of a ligand, and its desorption", "process": "chemical etching, by neutral molecules or atoms in a vacuum, with no ions, light or solvent", "equation": "*Al + *Br → AlBr(g)", "notation": "A star marks an atom or group that is bound to the metal, and (g) one molecule in the gas. The adatom is written with every ligand that touches it, whether or not that also touches the terrace.", "surface": "RuAl(110), with one Al adatom as *Al, and 1 further Br on the terrace in each cell (1.0 per nm²). A learned potential relaxed 240 arrangements, and DFT 3 of the lowest that have just those ligands on the adatom, a further Br near it and a whole terrace. The lowest that kept those ligands and the terrace in DFT is used, and another form may be lower.", "series": [{"series": "A metal's adatom takes a ligand from the terrace and desorbs (the element that it takes: Br; the atoms of that element that it already has: 0; its other ligands, which are O atoms: 0; the atoms of that element on the cell's terrace: 1)", "what_changes": "the metal and its face", "here": "Al on RuAl(110)"}, {"series": "A metal's adatom takes a ligand from the terrace and desorbs (the metal and its face: Al on RuAl(110); the atoms of that element that it already has: 0; its other ligands, which are O atoms: 0; the atoms of that element on the cell's terrace: 1)", "what_changes": "the element that it takes", "here": "Br"}, {"series": "A metal's adatom takes a ligand from the terrace and desorbs (the metal and its face: Al on RuAl(110); the element that it takes: Br; its other ligands, which are O atoms: 0; the atoms of that element on the cell's terrace: 1)", "what_changes": "the atoms of that element that it already has", "here": 0}], "method": {"slab": "The slab was cut from the bulk crystal, with 4 atomic layers. The lowest 2 are held at the bulk's places. For this record DFT relaxed all but the 32 held atoms of the slab's 66 (Al₃₃Ru₃₂Br), in a periodic cell of 11.91 by 10.31 Å at 125° (1.00 nm²) that is 22.5 Å high.", "dft": "Plane-wave PAW DFT, with a cutoff of 510 eV (around which the plane waves fade out), a 3×3 mesh of k-points centred on Γ, Gaussian smearing of 0.2 eV and a dipole correction. Each gas is one molecule in a box, at the same cutoff. Structures were converged on r²SCAN+rVV10's own forces, to 0.03 eV/Å unless a doubt says otherwise, by our optimiser, in which a learned potential only chooses the next point. Each energy is then a single point with a search for lower electronic states, magnetic ones included. The values in rev-vdW-DF2 and RPBE are such single points on r²SCAN+rVV10's structures, and not those methods' own minima or saddles. RPBE has no dispersion term, so can put a state that dispersion binds, as it does a large adsorbed molecule, far too high.", "search": "Paths were searched with the potential PET-MAD (PET-MAD-S 1.6, learned from r²SCAN without spin), with D3(BJ) added. From 2 choices of reacting atoms it relaxed 95 poses with the bonds half made, tried to climb from 2 of them to saddles, and drove the bonds from 10 other starts, and found 12 paths, repeats included. The choices were of these sorts: with Br pulled along the terrace; with Br pulled off the terrace. 3 of the lowest paths were then tried in DFT. The record gives the lowest, preferring those without side reactions. Each saddle has a negative curvature in DFT, and was followed down on both sides. A lower path, or another reaction altogether, may exist. Beside those counts, a second search from 22 new starts, with another learned potential, offered DFT one further path. Lastly, a learned potential tried 170 hops, turns and uptakes, in search of a lower route, with any minima that the terrace's symmetry or an exchange of like atoms relates taken as one. That gave none.", "zero_point_terms": "They are harmonic, from the vibrations of 8 atoms at and around the reacting bonds, with all the others held."}, "known_errors": ["This sort of step hasn't been checked against measurements. In a related check of 14 measured bonds of H, O, Cl and I atoms to metals, r²SCAN+rVV10 overbound by a mean 12% (28% in the four with a halogen), where RPBE erred by 5%.", "In 25 such steps whose site and path were searched again, from other seeds and harder, the barrier moved by a mean 0.09 eV (16%). It fell by 0.1 to 0.2 eV in four, and rose by 0.1 to 0.5 eV in six. ", "Energies are electronic ones, extrapolated to no smearing, with no zero-point, thermal or entropy terms and no spin–orbit coupling. They hold for this slab and coverage, and the slab's size wasn't varied for this case.", "The adatom stands for one that a step edge, an ion or earlier etching has supplied, and the cost of making it isn't included. Real metals often etch through a thicker reacted layer, or as dimers and trimers, which weren't calculated."], "doubts": ["Some of these results are doubtful; see the notes after them."], "reacting_bonds": {"mechanism_searched": "The adatom binds one more Br, which may also stay bound to the terrace. The path ends at the adsorbed AlBr, if that has a minimum, and the desorption is then given only as an energy.", "bonds_to_form": ["Al65–Br66"], "bonds_free_to_break_or_stay": ["Al57–Br66", "Ru52–Br66", "Ru54–Br66"]}, "outcome": "One saddle was found on the path. The step's largest rise is from the surface before the step to the products apart. At the path's end the new ligand is clear of the terrace.", "values": [{"quantity": "barrier", "definition": "The energy of the saddle less that of the surface before the step.", "eV": {"r²SCAN+rVV10": 0.55, "rev-vdW-DF2": 0.52, "RPBE": 0.34}, "agreement": "The slab's 2 methods with dispersion span 0.03 eV, or 5% of r²SCAN+rVV10's value.", "zero_point_term_to_add_eV": {"r²SCAN+rVV10": -0.01}}, {"quantity": "reverse barrier", "definition": "The energy of the saddle less that of the path's end.", "eV": {"r²SCAN+rVV10": 0.54, "rev-vdW-DF2": 0.46, "RPBE": 0.71}, "agreement": "The slab's 2 methods with dispersion span 0.08 eV, or 15% of r²SCAN+rVV10's value.", "zero_point_term_to_add_eV": {"r²SCAN+rVV10": -0.01}}, {"quantity": "largest rise", "definition": "Each method's own largest rise from one state to a later one, between the reactants and the products, among the states that it calculated. In r²SCAN+rVV10 it's from the surface before the step to the products apart.", "eV": {"r²SCAN+rVV10": 3.52, "rev-vdW-DF2": 3.07, "RPBE": 2.6}, "agreement": "The slab's 2 methods with dispersion span 0.45 eV, or 13% of r²SCAN+rVV10's value.", "zero_point_term_to_add_eV": {"r²SCAN+rVV10": -0.05}}, {"quantity": "reaction energy", "definition": "The energy of the products apart less that of the surface before the step. It's negative where the step releases energy. The surface after was relaxed from this path's end, and may not be in its lowest form.", "eV": {"r²SCAN+rVV10": 3.52, "rev-vdW-DF2": 3.07, "RPBE": 2.24}, "agreement": "The slab's 2 methods with dispersion agree on the sign, and span 0.45 eV, or 13% of r²SCAN+rVV10's value. RPBE, without dispersion, has the same sign as r²SCAN+rVV10.", "zero_point_term_to_add_eV": {"r²SCAN+rVV10": -0.05}}, {"quantity": "reaction energy before anything leaves", "definition": "The energy of the path's end less that of the surface before the step. The path's end may not be the adsorbed product's lowest form.", "eV": {"r²SCAN+rVV10": 0.01, "rev-vdW-DF2": 0.06, "RPBE": -0.36}, "agreement": "The slab's 2 methods with dispersion agree on the sign, and span 0.05 eV.", "zero_point_term_to_add_eV": {"r²SCAN+rVV10": 0.0}}, {"quantity": "desorption energy of what leaves", "definition": "The energy of the products apart less that of the path's end. It includes the surface's relaxation afterwards, and no barrier to it was searched for. The path's end may not be the adsorbed product's lowest form.", "eV": {"r²SCAN+rVV10": 3.51, "rev-vdW-DF2": 3.02, "RPBE": 2.6}, "agreement": "The slab's 2 methods with dispersion agree on the sign, and span 0.49 eV, or 14% of r²SCAN+rVV10's value. RPBE, without dispersion, has the same sign as r²SCAN+rVV10.", "zero_point_term_to_add_eV": {"r²SCAN+rVV10": -0.05}}], "rate_constants": {"about": "log₁₀ of rates in s⁻¹ over one saddle at one site, by harmonic transition-state theory. Each takes its method's energies, and r²SCAN+rVV10's quantum vibrations of the atoms that the zero-point terms cover, with those under 50 cm⁻¹ raised to that. The spread is that of the methods with dispersion. It isn't the whole error, since tunnelling, other paths, anharmonic motion and the other atoms' entropy are left out. None is given where a barrier is too low for the theory, or from a molecule that the method binds by under 3kT. They haven't been checked against measurements, and aren't rates of growth or etching.", "tables": [{"of": "From the surface before the step over the saddle. The products lie above this saddle, so the whole step can be far slower.", "rates": [{"celsius": 25, "log10_per_second": {"r²SCAN+rVV10": 3.3, "rev-vdW-DF2": 3.9, "RPBE": 6.8}, "spread_in_decades": 0.6}, {"celsius": 250, "log10_per_second": {"r²SCAN+rVV10": 7.3, "rev-vdW-DF2": 7.7, "RPBE": 9.3}, "spread_in_decades": 0.4}, {"celsius": 600, "log10_per_second": {"r²SCAN+rVV10": 9.4, "rev-vdW-DF2": 9.6, "RPBE": 10.6}, "spread_in_decades": 0.2}]}, {"of": "Backwards from the path's end over the saddle.", "rates": [{"celsius": 25, "log10_per_second": {"r²SCAN+rVV10": 3.2, "rev-vdW-DF2": 4.7, "RPBE": 0.5}, "spread_in_decades": 1.5}, {"celsius": 250, "log10_per_second": {"r²SCAN+rVV10": 7.2, "rev-vdW-DF2": 8.0, "RPBE": 5.6}, "spread_in_decades": 0.8}, {"celsius": 600, "log10_per_second": {"r²SCAN+rVV10": 9.3, "rev-vdW-DF2": 9.8, "RPBE": 8.3}, "spread_in_decades": 0.5}]}]}, "notes": ["A separate search found no form of the adsorbed product that lies more than 0.05 eV below the path's end in r²SCAN+rVV10.", "In rev-vdW-DF2 the atoms' moments differ much from r²SCAN+rVV10's in the surface before the step, the saddle, the path's end and the surface after the step.", "In RPBE the atoms' moments differ much from r²SCAN+rVV10's in the surface before the step, the saddle, the path's end and the surface after the step."], "states": {"about": "All of these are r²SCAN+rVV10's, unless a key names another method. An atom's number is its place in the cell, and a bonded neighbour is any atom within about 1.3 times the sum of the covalent radii, which at a saddle can be a mere contact. Energies count from the surface before the step, with any arriving gas far away. An imaginary wavenumber is from DFT's curvature along a direction that the optimiser's model gave, so its size is a lower limit. Atoms' moments are Hirshfeld's. Where a molecule has no bound empty level, its LUMO is a state of its box. A d band's centre is taken from 10 eV below the Fermi level to 5 eV above. The dipole is the whole cell's, and is positive where its positive end is on top.", "in_order": [{"state": "the surface before the step", "is": "a minimum", "energy_eV": 0.0, "lengths_Å": {"Al65–Br66": 3.77, "Al57–Br66": 2.8, "Ru52–Br66": 2.58, "Ru54–Br66": 2.58}, "bonded_neighbours_Å": {"Ru52": "Al58 2.53, Al63 2.58, Al60 2.60, Al44 2.60, Al57 2.64, Al42 2.64, Br66 2.58, Ru54 2.96, Ru50 2.97, Ru37 3.02, Ru36 3.04", "Ru54": "Al62 2.53, Al59 2.58, Al60 2.59, Al44 2.60, Al57 2.64, Al46 2.64, Br66 2.58, Ru52 2.96, Ru56 2.97, Ru39 3.02, Ru38 3.04", "Al57": "Ru38 2.52, Ru36 2.52, Ru51 2.59, Ru49 2.59, Ru54 2.64, Ru52 2.64, Al65 2.78, Al41 2.88, Al44 2.95, Al59 2.96, Al63 2.96, Br66 2.80", "Al65": "Ru49 2.39, Ru51 2.39, Al57 2.78, Al64 2.84", "Br66": "Ru54 2.58, Ru52 2.58, Al57 2.80"}, "bader_charges_e": {"Ru52": -1.65, "Ru54": -1.65, "Al57": 1.98, "Al65": 1.11, "Br66": -0.51}, "moments_muB": {"cell": 0.31, "Ru52": -0.24, "Ru54": -0.23, "Al57": 0.0, "Al65": -0.01, "Br66": -0.03}, "work_function_eV": 4.71, "d_band_centres_from_the_fermi_level_eV": {"Ru52": -1.29, "Ru54": -1.29}, "cell's_moment_by_method_muB": {"r²SCAN+rVV10": 0.3, "rev-vdW-DF2": 0.0, "RPBE": 0.0}, "dipole_e_Å": 0.07}, {"state": "the path's start", "is": "a minimum", "energy_eV": 0.0, "lengths_Å": {"Al65–Br66": 3.75, "Al57–Br66": 2.79, "Ru52–Br66": 2.59, "Ru54–Br66": 2.59}}, {"state": "the saddle", "is": "a saddle", "energy_eV": 0.55, "lengths_Å": {"Al65–Br66": 2.47, "Al57–Br66": 2.97, "Ru52–Br66": 3.47, "Ru54–Br66": 3.48}, "angles_deg": {"Al57–Br66–Al65": 57, "Ru52–Br66–Al65": 97, "Ru54–Br66–Al65": 97}, "imaginary_wavenumber_per_cm": 54, "bonded_neighbours_Å": {"Ru52": "Al58 2.55, Al44 2.57, Al60 2.58, Al57 2.58, Al63 2.59, Al42 2.60, Ru54 2.89, Ru37 2.96, Ru36 3.02, Ru50 3.05", "Ru54": "Al62 2.55, Al44 2.57, Al60 2.58, Al57 2.58, Al59 2.59, Al46 2.60, Ru52 2.89, Ru39 2.95, Ru38 3.02, Ru56 3.05", "Al57": "Ru38 2.48, Ru36 2.48, Ru52 2.58, Ru54 2.58, Ru51 2.62, Ru49 2.62, Al65 2.62, Al41 2.86, Al44 2.88, Al59 2.97, Al63 2.97, Br66 2.97", "Al65": "Ru49 2.43, Ru51 2.44, Br66 2.47, Al57 2.62, Al64 3.07", "Br66": "Al65 2.47, Al57 2.97"}, "bader_charges_e": {"Ru52": -1.78, "Ru54": -1.78, "Al57": 1.98, "Al65": 1.5, "Br66": -0.75}, "moments_muB": {"cell": 0.19, "Ru52": -0.24, "Ru54": -0.24, "Al57": 0.0, "Al65": -0.03, "Br66": -0.01}, "work_function_eV": 4.82, "dipole_e_Å": 0.01}, {"state": "the path's end", "is": "a minimum", "energy_eV": 0.01, "lengths_Å": {"Al65–Br66": 2.25, "Al57–Br66": 4.65, "Ru52–Br66": 6.09, "Ru54–Br66": 6.09}, "bonded_neighbours_Å": {"Ru52": "Al58 2.55, Al44 2.57, Al63 2.57, Al42 2.58, Al60 2.59, Al57 2.60, Ru54 2.94, Ru37 2.97, Ru36 2.97, Ru50 3.01", "Ru54": "Al62 2.55, Al44 2.57, Al59 2.57, Al46 2.58, Al60 2.59, Al57 2.60, Ru52 2.94, Ru39 2.97, Ru38 2.97, Ru56 3.01", "Al57": "Ru36 2.55, Ru38 2.55, Ru54 2.60, Ru52 2.60, Ru51 2.60, Ru49 2.60, Al65 2.83, Al41 2.92, Al59 2.98, Al63 2.98, Al44 2.99", "Al65": "Br66 2.25, Ru51 2.43, Ru49 2.43, Al64 2.83, Al57 2.83", "Br66": "Al65 2.25"}, "bader_charges_e": {"Ru52": -1.83, "Ru54": -1.83, "Al57": 1.81, "Al65": 1.83, "Br66": -0.79}, "moments_muB": {"cell": 0.88, "Ru52": -0.25, "Ru54": -0.25, "Al57": 0.01, "Al65": 0.0, "Br66": 0.0}, "work_function_eV": 5.23, "dipole_e_Å": -0.22}, {"state": "the surface after the step", "is": "a minimum", "bonded_neighbours_Å": {"Ru52": "Al42 2.58, Al44 2.58, Al63 2.58, Al60 2.58, Al58 2.58, Al57 2.58, Ru36 2.97, Ru37 2.97, Ru54 2.98, Ru50 2.98", "Ru54": "Al44 2.58, Al46 2.58, Al59 2.58, Al60 2.58, Al62 2.58, Al57 2.58, Ru38 2.97, Ru39 2.97, Ru52 2.98, Ru56 2.98", "Al57": "Ru36 2.56, Ru38 2.56, Ru49 2.58, Ru51 2.58, Ru54 2.58, Ru52 2.58, Al41 2.97, Al44 2.97, Al59 2.98, Al63 2.98"}, "bader_charges_e": {"Ru52": -1.83, "Ru54": -1.83, "Al57": 1.72}, "moments_muB": {"cell": 0.0, "Ru52": -0.3, "Ru54": -0.3, "Al57": 0.01}, "work_function_eV": 4.83, "cell's_moment_by_method_muB": {"r²SCAN+rVV10": 0.0, "rev-vdW-DF2": 0.0, "RPBE": 0.0}, "dipole_e_Å": 0.0}, {"state": "the leaving gas", "is": "a molecule of AlBr", "lengths_Å": {"Al65–Br66": 2.31}, "bonded_neighbours_Å": {"Al65": "Br66 2.31", "Br66": "Al65 2.31"}, "bader_charges_e": {"Al65": 0.82, "Br66": -0.82}, "homo_lumo_gap_eV": {"r²SCAN+rVV10": 3.83}}]}, "structures": {"about": "Positions in Å of the reacting groups and the atoms that hold them, with the vacuum along +z. The minima and saddles are r²SCAN+rVV10's. The slab is periodic in its plane, so two bonded atoms may be printed a cell apart.", "the path's start": "Ru49 2.91 4.19 12.31; Ru51 6.02 4.19 12.31; Ru52 2.99 8.45 12.37; Ru54 5.94 8.45 12.37; Al57 4.47 6.26 12.23; Al64 4.47 2.09 12.27; Al65 4.47 4.23 14.13; Br66 4.47 7.97 14.44", "the saddle": "Ru49 2.90 4.22 12.33; Ru51 6.03 4.22 12.33; Ru52 3.02 8.45 12.31; Ru54 5.91 8.45 12.31; Al57 4.47 6.32 12.16; Al64 4.47 2.16 12.32; Al65 4.46 4.62 14.15; Br66 4.46 6.91 15.07", "the path's end": "Ru49 2.90 4.21 12.33; Ru51 6.03 4.21 12.33; Ru52 2.99 8.43 12.29; Ru54 5.94 8.43 12.29; Al57 4.47 6.29 12.27; Al64 4.47 2.13 12.27; Al65 4.47 4.21 14.19; Br66 4.46 4.22 16.44"}, "notes_on_the_results": {"doubts": ["In r²SCAN+rVV10 this slab is slightly lower with weak magnetic moments, which may be an artefact of the functional."]}, "run_times": ["search for an adatom's site with the learned potential PET-MAD and D3(BJ), 2 runs (66 atoms): 275 to 312 s each on 16 vCPUs (AMD EPYC).", "r²SCAN+rVV10 relaxation, with the learned potential PET-MAD choosing the steps, 6 runs (64 to 66 atoms): 68 to 1,391 s each on 16 vCPUs (AMD EPYC 9755, AMD EPYC 9R45, Intel Xeon, Intel Xeon 6975P-C).", "r²SCAN+rVV10 single point, with a search for lower electronic states, 9 runs (64 to 66 atoms): 887 to 1,631 s each on 16 vCPUs (AMD EPYC, Intel Xeon).", "r²SCAN+rVV10 relaxations of a molecule in the DFT code, from several shapes and spins (2 atoms): 17 s on 8 vCPUs (AMD EPYC).", "search for the step's paths with the learned potential PET-MAD and D3(BJ) (66 atoms): 487 s on 16 vCPUs (AMD EPYC).", "starts for a second search with the learned potential PET-MAD and D3(BJ) (66 atoms): 130 s on 8 vCPUs (AMD EPYC).", "searches for saddles and their ends with a learned potential, and not DFT, 6 runs (66 atoms): 17 to 42 s each on one shared H100.", "single points on a second search's paths with the learned potential PET-MAD and D3(BJ) (66 atoms): 21 s on 4 vCPUs (AMD EPYC).", "r²SCAN+rVV10 search for saddles and their ends in the DFT code, with the learned potential PET-MAD choosing the steps (66 atoms): 2,968 s on 16 vCPUs (Intel Xeon).", "r²SCAN+rVV10 relaxation of a molecule in the DFT code, with the learned potential PET-MAD choosing the steps, 2 runs (2 atoms): 17 to 47 s each on 8 vCPUs (AMD EPYC, Intel Xeon).", "r²SCAN+rVV10 single point of a molecule in the DFT code, with a search for lower electronic states, 2 runs (2 atoms): 30 to 70 s each on 8 vCPUs (AMD EPYC, Intel Xeon).", "rev-vdW-DF2 single point of a molecule in the DFT code, with a search for lower electronic states (2 atoms): 36 s on 8 vCPUs (Intel Xeon).", "RPBE single point of a molecule in the DFT code, with a search for lower electronic states (2 atoms): 24 s on 8 vCPUs (Intel Xeon).", "rev-vdW-DF2 single point, with a search for lower electronic states, 2 runs (66 atoms): 161 to 241 s each on 16 vCPUs (Intel Xeon).", "RPBE single point, with a search for lower electronic states, 2 runs (66 atoms): 207 to 221 s each on 16 vCPUs (AMD EPYC, Intel Xeon).", "rev-vdW-DF2 single points on 3 structures in the DFT code, with a search for lower electronic states (66 atoms): 427 s on 16 vCPUs (AMD EPYC).", "RPBE single points on 3 structures in the DFT code, with a search for lower electronic states (66 atoms): 395 s on 16 vCPUs (Intel Xeon).", "r²SCAN+rVV10 force constants by finite differences in the DFT code, 4 runs (64 to 66 atoms): 2,181 to 4,359 s each on 16 vCPUs (Intel Xeon).", "r²SCAN+rVV10 force constants by finite differences in the DFT code (2 atoms): 81 s on 8 vCPUs (Intel Xeon).", "relaxations with a learned potential, and not DFT (66 atoms): 1 s on one shared H100."]}